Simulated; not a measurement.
{"formula": "YMg14Fe", "space_group": "Amm2", "property": "plasma frequency and Fermi velocity", "method": {"name": "r²SCAN", "program": "The DFT code and BoltzTraP2 26.3.1", "known_error": "In our tests on 28 metals, its plasma frequencies missed the measured ones by 13% in the median and were mostly too high, most of all in the magnets Fe and FeSn, at 1.7 and 2.6 times the measured."}, "notes": ["BoltzTraP2 interpolated the bands from 1799 irreducible k-points. The sums over the Fermi surface are at 300 K, without spin–orbit coupling. The plasma frequency is Drude's, unscreened. All electrons are taken to have one mean free path λ, which isn't calculated. Correlations that make electrons heavier are left out.", "These are the figures of the magnetic order that is given, and can change much with that order.", "The remaining notes are on the crystal's structure and ground state.", "r²SCAN puts the magnetic metals Cr, Fe and Co too low in energy beside many of their compounds, so one that has been made can seem unstable, most of all where that element is among its competing phases.", "r²SCAN can give a metal moments that are too large, or that the real one lacks, and can choose the wrong order."], "caution": "The crystal's structure or ground state is in some doubt; see the notes after the results.", "values": {"plasma_frequency_eV": 3.89, "rms_fermi_velocity_1e5_m_per_s": 5.2, "resistivity_times_mean_free_path_1e-16_ohm_m2": 18.9, "lowest_plasma_frequency_eV": 2.71, "highest_plasma_frequency_eV": 4.48, "resistivity_times_mean_free_path_along_best_axis_1e-16_ohm_m2": 15.1, "resistivity_times_mean_free_path_along_worst_axis_1e-16_ohm_m2": 32.6, "spin_polarisation_of_current_percent": 17}, "structure": {"cell": {"a": 10.236, "b": 6.235, "c": 11.308}, "sites": [["Y", "2a", 0, 0, 0], ["Mg", "2b", 0.5, 0, 0.0122], ["Mg", "2b", 0.5, 0, 0.5092], ["Mg", "4c", 0.2277, 0, 0.3577], ["Mg", "4c", 0.2593, 0, 0.8463], ["Mg", "4d", 0, 0.24, 0.7477], ["Mg", "4e", 0.5, 0.2453, 0.2609], ["Mg", "8f", 0.2494, 0.2466, 0.5978], ["Fe", "2a", 0, 0, 0.5192]], "relaxed_in": "r²SCAN", "starting_structure": "a calculated one from the Alexandria database"}, "ground_state": {"method": "r²SCAN", "program": "dft", "energy_above_hull_meV_per_atom": 95, "magnetic_order": "ferromagnetic", "kind_of_order_is_decided_in_this_method": false}, "notes_on_the_results": {"notes": ["The plasma frequency is 4.48 eV along c, 4.24 along b and 2.71 along a, with a root mean square of 3.89.", "The resistivity times λ is 15.1 × 10⁻¹⁶ Ω m² along c, 16.1 along b and 32.6 along a, with a harmonic mean of 18.9.", "The mean plasma frequency is 2.98 eV for the majority spin and 2.50 eV for the minority spin, which add in squares. In these sums the two spins have 0.22 and 0.26 states per eV and atom, with root-mean-square velocities of 5.85 and 4.56 × 10⁵ m/s. With one relaxation time, the current's spin polarisation is 17%, in favour of the majority spin.", "The remaining notes are on the crystal's structure and ground state.", "Learned potentials relaxed some other structures of this formula and put them higher, and DFT didn't calculate them, so one may still be lower.", "The magnetic order is undecided, since the lowest states are too close to rank with confidence."]}, "run_times": {"this_property": ["r²SCAN single point with band energies, 12 runs (16 atoms, 648 k-points, spin-polarised): from 99 s (bands at 122 k-points) to 9.4 min (bands at 599 k-points) on 16 vCPUs (Intel Xeon), summing to 40 min.", "BoltzTraP2, band interpolation and Boltzmann transport, 5 runs (16 atoms, 21 bands): from 10 s (740 irreducible k-points) to 36 s (1,799 irreducible k-points) on 4 vCPUs (Intel Xeon), summing to 81 s.", "Together these used 11 vCPU-hours."]}}